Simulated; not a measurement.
{"material": "amorphous Si₈₅B₁₅ at 2.456 g/cm³", "family": "covalent amorphous films", "design": {"base": "Si", "second": "B", "second_percent": 15, "third": null, "third_percent": 0, "fourth": null, "fourth_percent": 0, "packing": 105}, "nominal_atomic_percent": {"B": 15.0, "Si": 85.0}, "method": "One cell of this glass, which learned potentials quenched from the melt and DFT then relaxed. One cell's values scatter about the glass's. Springs hindered gas molecules from forming while it was hot, and where there is Si they also hinder any O from bonding to C or H. The density is an input. So fast a quench leaves far more dangling bonds than a real film has, and the composition may really crystallise or unmix. VASP then calculated the cells in r²SCAN+rVV10 at one k-point, without spin. A cell counts as relaxed if no force is over 0.15 eV/Å. A learned potential proposes how the ions follow a strain or a field, and directions in which it slides are pinned. That can leave one cell's modulus a fifth too high. The moduli are Voigt's averages, an upper bound. Neighbours are counted within 0.4 Å of the sum of their covalent radii but not across four-membered rings, and their means are over the atoms other than hydrogen. The mean bond length averages each kind of bond's median, and leaves out bonds to hydrogen. The formation energy is from the elements' crystals and molecules, whose runs had their own cutoff and k-meshes, with no correction. The electrons' responses are plain r²SCAN's. The spectrum is of independent electrons on a finer mesh, with the empty bands raised by HSE06's shift. The index is at 633 nm, from ε∞ in a finite field, with that spectrum's dispersion. A defect's absorption can pull a cell's index below √ε∞.", "check_against_measurements": {"summary": "Against measurements on deposited films, at their measured densities, this method's mean error, and its root-mean-square error in a change, were: Young's modulus 15% high and 31% (9 cases, and 4 with no value); index 31% high and 76% (10 cases, and 7 with no value); dielectric constant κ 4% low and 23% (13 cases, and 1 with no value). Over amorphous materials of all sorts, they were 1% high and 2% for 50 bond lengths, and 1% high and 13% for 53 coordination numbers. The index did no better than predicting no change. No formation energy or thermal conductivity was compared.", "properties": {"Young's modulus": {"bar": "missed, with an error in a change of 31%, against a bar of 22% and 143% for predicting no change", "least_change_taken_as_resolved": "37%"}, "dielectric constant κ": {"bar": "missed, with an error in a change of 23%, against a bar of 15% and 40% for predicting no change", "least_change_taken_as_resolved": "27%"}, "mean bond length": {"bar": "missed, with an error in a change of 2.7% among films, against a bar of 2% and 22% for predicting no change", "least_change_taken_as_resolved": "4%"}, "mean coordination number": {"bar": "missed, with an error in a change of 13% (15% among films), against a bar of 10% and 69% for predicting no change", "least_change_taken_as_resolved": "17%"}}, "failed": {"refractive index": "an error in a change of 76%, against a bar of 3.5% and 18% for predicting no change"}}, "atoms_in_the_cell": {"B": 14, "Si": 83}, "density_g_per_cm3": 2.456, "youngs_modulus_gpa": 133.539, "mean_coordination": 4.165, "mean_bond_length_angstrom": 2.236, "formation_energy_ev_per_atom": 0.28, "pressure_gpa": 2.636, "bulk_modulus_gpa": 98.01, "shear_modulus_gpa": 52.454, "failures": [], "structure_from_the_learned_potential": {"cubic_cell_side_angstrom": 11.884, "positions_angstrom": {"B": [[9.851, 8.233, 3.041], [11.251, 7.479, 0.999], [8.386, 8.628, 4.038], [8.503, 7.027, 3.166], [7.475, 9.604, 2.856], [9.883, 8.133, 0.097], [7.331, 6.989, 1.814], [11.499, 8.047, 2.6], [6.515, 2.236, 8.015], [6.985, 8.627, 1.483], [3.39, 2.633, 9.915], [0.316, 1.907, 11.474], [9.181, 9.788, 3.074], [6.94, 7.923, 3.22]], "Si": [[5.031, 3.898, 2.559], [9.173, 6.111, 6.492], [11.18, 10.564, 9.505], [5.487, 9.164, 8.008], [4.675, 1.801, 8.541], [8.793, 9.409, 5.911], [2.092, 10.441, 4.311], [10.542, 4.381, 7.206], [9.155, 5.516, 4.251], [11.115, 2.7, 1.106], [3.684, 6.619, 1.597], [11.001, 6.985, 9.283], [2.059, 9.179, 11.227], [10.545, 11.16, 3.498], [6.578, 0.539, 4.714], [3.494, 10.274, 7.733], [7.122, 6.494, 9.709], [2.338, 2.164, 11.683], [8.811, 10.135, 9.354], [6.132, 4.986, 11.147], [2.445, 0.805, 3.718], [1.278, 2.335, 5.033], [8.436, 3.369, 4.995], [5.05, 7.582, 4.344], [8.827, 9.534, 1.115], [10.857, 4.963, 10.53], [1.842, 2.857, 8.641], [7.255, 0.712, 6.926], [0.691, 7.049, 3.953], [2.654, 5.68, 11.62], [5.839, 5.777, 1.415], [5.986, 10.813, 3.252], [4.867, 3.595, 4.939], [0.158, 11.142, 7.375], [10.24, 8.042, 7.13], [3.582, 8.918, 1.238], [3.235, 7.366, 10.069], [4.417, 1.33, 4.858], [2.97, 6.338, 3.819], [3.863, 6.072, 8.208], [1.68, 9.639, 6.456], [5.265, 0.353, 1.562], [9.24, 6.526, 1.234], [10.309, 11.242, 5.79], [3.9, 0.542, 10.343], [9.471, 1.428, 6.453], [5.331, 7.258, 6.704], [9.848, 1.143, 2.329], [0.371, 5.856, 0.285], [4.064, 9.542, 3.511], [6.434, 2.343, 1.597], [7.068, 5.888, 7.406], [7.506, 3.229, 11.583], [10.996, 3.161, 5.273], [6.638, 3.704, 6.608], [0.456, 9.872, 2.78], [2.921, 0.566, 1.443], [11.754, 2.932, 9.847], [11.402, 5.023, 3.914], [2.297, 10.898, 9.642], [2.266, 4.73, 7.347], [5.454, 8.072, 10.057], [3.679, 0.549, 6.907], [11.656, 8.543, 10.879], [0.627, 4.268, 2.021], [8.94, 7.913, 10.215], [7.849, 2.162, 9.518], [1.475, 1.187, 7.085], [2.667, 4.334, 5.11], [7.421, 10.344, 7.508], [0.416, 7.725, 6.133], [7.903, 0.05, 10.556], [2.888, 3.821, 1.42], [5.614, 9.229, 0.156], [7.883, 1.882, 3.327], [9.932, 2.508, 8.497], [11.528, 0.035, 11.386], [9.355, 11.729, 0.46], [5.768, 11.454, 11.366], [0.37, 5.928, 7.587], [1.277, 10.853, 0.86], [4.132, 4.503, 10.072], [9.465, 4.296, 0.388]]}}, "structure_relaxed_by_dft": {"cubic_cell_side_angstrom": 11.884, "positions_angstrom": {"B": [[9.802, 8.178, 2.929], [11.316, 7.522, 0.914], [8.415, 8.614, 4.026], [8.468, 7.005, 3.155], [7.493, 9.604, 2.85], [9.872, 8.13, 0.064], [7.208, 6.972, 1.851], [11.473, 8.023, 2.531], [6.532, 2.256, 8.038], [6.97, 8.637, 1.504], [3.41, 2.635, 9.968], [0.32, 1.874, 11.525], [9.216, 9.791, 3.084], [6.928, 7.941, 3.241]], "Si": [[5.008, 3.904, 2.586], [9.141, 6.059, 6.482], [11.102, 10.593, 9.483], [5.522, 9.188, 8.003], [4.694, 1.81, 8.572], [8.795, 9.395, 5.904], [2.091, 10.397, 4.333], [10.532, 4.366, 7.209], [9.157, 5.503, 4.227], [11.098, 2.714, 1.125], [3.558, 6.676, 1.566], [11.015, 6.923, 9.256], [2.07, 9.204, 11.014], [10.6, 11.169, 3.494], [6.582, 0.527, 4.717], [3.536, 10.283, 7.771], [7.127, 6.443, 9.691], [2.339, 2.174, 11.732], [8.765, 10.129, 9.381], [6.123, 4.966, 11.163], [2.441, 0.771, 3.751], [1.264, 2.296, 5.077], [8.386, 3.384, 4.985], [5.029, 7.568, 4.351], [8.858, 9.56, 1.131], [10.81, 4.936, 10.511], [1.855, 2.848, 8.7], [7.257, 0.736, 6.924], [0.642, 7.102, 3.968], [2.641, 5.663, 11.564], [5.714, 5.79, 1.416], [5.992, 10.816, 3.253], [4.832, 3.583, 4.958], [0.166, 11.117, 7.397], [10.194, 7.99, 7.115], [3.551, 8.997, 1.239], [3.311, 7.388, 10.095], [4.42, 1.309, 4.883], [2.919, 6.368, 3.822], [3.825, 6.103, 8.213], [1.721, 9.623, 6.499], [5.291, 0.364, 1.564], [9.111, 6.591, 1.203], [10.343, 11.206, 5.789], [3.93, 0.547, 10.372], [9.5, 1.395, 6.454], [5.305, 7.279, 6.711], [9.846, 1.148, 2.352], [0.368, 5.835, 0.218], [4.08, 9.543, 3.535], [6.428, 2.363, 1.618], [7.025, 5.88, 7.378], [7.518, 3.23, 11.612], [11.001, 3.171, 5.289], [6.609, 3.703, 6.618], [0.48, 9.832, 2.767], [2.958, 0.575, 1.462], [11.748, 2.884, 9.881], [11.407, 5.038, 3.919], [2.253, 11.056, 9.581], [2.28, 4.687, 7.36], [5.536, 8.093, 10.05], [3.691, 0.546, 6.941], [11.671, 8.548, 10.776], [0.591, 4.31, 2.016], [8.911, 7.902, 10.177], [7.886, 2.192, 9.522], [1.487, 1.165, 7.154], [2.628, 4.335, 5.105], [7.45, 10.365, 7.498], [0.421, 7.74, 6.168], [7.945, 0.085, 10.585], [2.853, 3.86, 1.462], [5.635, 9.259, 0.138], [7.874, 1.871, 3.331], [9.961, 2.495, 8.501], [11.621, 11.862, 11.367], [9.43, 11.731, 0.468], [5.818, 11.48, 11.36], [0.385, 5.885, 7.542], [1.449, 10.748, 0.871], [4.157, 4.493, 10.049], [9.457, 4.341, 0.415]]}}, "run_times": ["melt and quenches on learned NEPs in LAMMPS, and an anneal on PET-MAD-S 1.6, 6 runs (97 to 104 atoms): 2,936 to 3,270 s each on 4 vCPUs (AMD EPYC).", "r²SCAN+rVV10 relaxation in VASP, 6 runs (97 to 104 atoms): 278 to 747 s each on 16 vCPUs (AMD EPYC, Intel Xeon).", "r²SCAN response to a field in VASP, with no result, 3 runs: 47 to 69 s each on 16 vCPUs (AMD EPYC).", "r²SCAN+rVV10 elastic constants in VASP, 6 runs (97 to 104 atoms): 420 to 972 s each on 16 vCPUs (AMD EPYC, Intel Xeon).", "HSE06 levels in VASP, 4 runs (97 to 104 atoms): 70 to 106 s each on 16 vCPUs (AMD EPYC, Intel Xeon).", "r²SCAN optical spectrum in VASP, 4 runs (97 to 104 atoms): 251 to 472 s each on 16 vCPUs (AMD EPYC, Intel Xeon).", "r²SCAN response to a field in VASP (104 atoms): 1,487 s on 16 vCPUs (Intel Xeon).", "r²SCAN+rVV10 force constants in VASP (104 atoms): 502 s on 16 vCPUs (Intel Xeon)."]}